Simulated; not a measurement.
{"material": "W(110) on Re-ended ReB₂(0001) (rhenium diboride structure)", "family": "metal films on ceramics with which they would react", "design": {"metal": "W(110)", "substrate": "ReB2(0001):Re"}, "interface": "W(110) on Re-ended ReB₂(0001) (rhenium diboride structure)", "metal_structure": "bcc", "model": "A clean film on a clean face, at 0 K. It is strained to a common cell with at least six of its atoms to a layer, and never to a smaller one or a multiple of that, even where the two lattices match, so it usually meets the face at many different sites. The work of adhesion is the work to part them, or twice the metal's surface energy if that is less. The contact angle follows from it by the Young–Dupré equation.", "method": "r²SCAN+rVV10 with PAW at 450 eV, in the DFT code. The learned potential PET-MAD searched for the face's reconstruction and the film's placing, and DFT relaxed the lowest that it found, with the ceramic's lower half held and the film's outer layers rigid. There is no dipole correction. Each material's crystal and surface energy, and an insulator's band edges, were calculated once beforehand, and aren't among this design's timed runs.", "check_against_measurements": {"summary": "This method failed its check. On 45 pairs that would react, changes in the work of adhesion were 1.3 J/m² from those of liquid drops, mostly read at second hand, where 0.45 was allowed and predicting none gives 0.94. Under half of the large changes had the right sign. The drops' works were divided by 0.78, for temperature. A real drop lies on the products of its reaction, while this film lies on the unreacted crystal. The angle was not scored, and the height and any barrier are unchecked.", "properties": {}}, "known_limit": "The work to part is the strained film's, while the metal's surface energy is the unstrained one. The contact angle, the cap on the work of adhesion and any interface energy therefore mix the two, and may be biased where the strain changes the film's area by over 5%, as it does in this cell. The size of that bias wasn't calculated.", "warnings": ["This face's ending names its highest atoms, or an ionic crystal's highest cation, which needn't make up its whole outer plane."], "work_of_adhesion_J_per_m2": 6.73, "work_to_part_J_per_m2": 6.73, "work_to_part_before_sides_relax_J_per_m2": 7.0, "work_to_part_by_PET_MAD_J_per_m2": 6.69, "given_back_as_sides_relax_J_per_m2": {"film": 0.05, "ceramic": 0.23}, "contact_angle_degrees": 44, "metal_surface_energy_J_per_m2": 3.91, "ceramic_surface_energy_mean_of_both_faces_J_per_m2": 4.27, "first_layer_above_highest_ceramic_atom_angstrom": 2.29, "first_layer_to_nearest_ceramic_atom": {"W–Re": {"least_angstrom": 2.66, "mean_angstrom": 2.69, "film_atoms": 9, "film_atoms_near_the_least": 9, "near_means_within_angstrom": 0.35}, "W–B": {"least_angstrom": 3.81, "mean_angstrom": 3.89, "film_atoms": 9, "film_atoms_near_the_least": 9, "near_means_within_angstrom": 0.35}}, "in_the_top_angstrom_of_a_cell_of_the_bare_face": "1 Re", "area_angstrom2": 58.2, "film_principal_strains": [-0.0247, -0.0624], "angle_as_laid_between_film_shortest_in_plane_bond_and_face_shortest_repeat_degrees": 0.0, "k_mesh": [5, 2, 1], "crystals": ["ReB₂ is indexed in P63/mmc, with a = 2.897 Å, c = 7.457 Å, as DFT relaxed it. It started from the Crystallography Open Database's entry 2310090, which PET-MAD relaxed first."], "structure_relaxed_by_PET_MAD": {"cell_angstrom": [[4.346, -2.509, 0.0], [5.794, 10.036, 0.0], [0.0, 0.0, 33.054]], "elements": ["Re", "Re", "Re", "Re", "Re", "Re", "Re", "Re", "B", "B", "B", "B", "B", "B", "B", "B", "B", "B", "B", "B", "B", "B", "B", "B", "Re", "Re", "Re", "Re", "Re", "Re", "Re", "Re", "B", "B", "B", "B", "B", "B", "B", "B", "B", "B", "B", "B", "B", "B", "B", "B", "Re", "Re", "Re", "Re", "Re", "Re", "Re", "Re", "B", "B", "B", "B", "B", "B", "B", "B", "B", "B", "B", "B", "B", "B", "B", "B", "Re", "Re", "Re", "Re", "Re", "Re", "Re", "Re", "B", "B", "B", "B", "B", "B", "B", "B", "B", "B", "B", "B", "B", "B", "B", "B", "W", "W", "W", "W", "W", "W", "W", "W", "W", "W", "W", "W", "W", "W", "W", "W", "W", "W", "W", "W", "W", "W", "W", "W", "W", "W", "W", "W", "W", "W", "W", "W", "W", "W", "W", "W"], "positions_angstrom": [[7.306, 4.14, 18.317], [5.871, 6.63, 18.326], [5.69, 1.701, 18.326], [4.332, 4.164, 18.32], [4.291, -0.81, 18.358], [2.794, 1.722, 18.357], [8.742, 6.624, 18.351], [1.454, -0.865, 18.361], [5.796, 3.367, 16.873], [4.377, 5.852, 16.86], [4.295, 0.858, 16.879], [2.855, 3.379, 16.884], [2.903, -1.696, 16.884], [1.424, 0.836, 16.886], [7.282, 5.829, 16.862], [5.824, 8.332, 16.874], [7.256, 4.171, 16.129], [5.819, 6.674, 16.136], [5.77, 1.681, 16.138], [4.339, 4.181, 16.13], [4.327, -0.835, 16.154], [2.864, 1.683, 16.15], [8.713, 6.675, 16.151], [1.452, -0.845, 16.157], [5.793, 3.346, 14.62], [4.354, 5.85, 14.616], [4.33, 0.839, 14.631], [2.886, 3.348, 14.628], [2.898, -1.678, 14.633], [1.439, 0.835, 14.635], [7.256, 5.846, 14.618], [5.804, 8.356, 14.626], [7.244, 4.178, 13.107], [5.798, 6.687, 13.108], [5.788, 1.672, 13.112], [4.343, 4.179, 13.109], [4.341, -0.837, 13.116], [2.89, 1.673, 13.115], [8.695, 6.688, 13.111], [1.449, -0.838, 13.114], [5.792, 3.344, 12.395], [4.346, 5.852, 12.393], [4.34, 0.836, 12.4], [2.893, 3.344, 12.398], [2.896, -1.674, 12.4], [1.445, 0.836, 12.401], [7.245, 5.852, 12.394], [5.795, 8.362, 12.397], [7.243, 4.182, 10.878], [5.794, 6.691, 10.878], [5.794, 1.673, 10.878], [4.346, 4.182, 10.878], [4.346, -0.836, 10.878], [2.897, 1.673, 10.878], [8.692, 6.691, 10.878], [1.449, -0.836, 10.878], [5.795, 3.345, 9.368], [4.346, 5.854, 9.368], [4.346, 0.836, 9.368], [2.898, 3.345, 9.368], [2.898, -1.673, 9.368], [1.449, 0.836, 9.368], [7.243, 5.854, 9.368], [5.795, 8.363, 9.368], [7.244, 4.182, 8.676], [5.795, 6.69, 8.676], [5.795, 1.672, 8.676], [4.346, 4.182, 8.676], [4.346, -0.837, 8.676], [2.898, 1.672, 8.676], [8.692, 6.69, 8.676], [1.449, -0.837, 8.676], [5.795, 3.345, 7.167], [4.347, 5.854, 7.167], [4.347, 0.836, 7.167], [2.898, 3.345, 7.167], [8.693, 8.363, 7.167], [1.45, 0.836, 7.167], [7.244, 5.854, 7.167], [5.795, 8.363, 7.167], [5.795, 5.017, 5.5], [4.347, 7.526, 5.5], [4.347, 2.508, 5.5], [2.898, 5.017, 5.5], [2.898, -0.001, 5.5], [1.45, 2.508, 5.5], [7.244, 7.526, 5.5], [5.795, 10.036, 5.5], [4.347, 4.181, 5.547], [7.244, 4.181, 5.547], [2.898, 1.672, 5.547], [5.796, 1.672, 5.547], [7.244, 9.199, 5.547], [4.347, -0.837, 5.547], [5.796, 6.69, 5.547], [8.693, 6.69, 5.547], [8.442, 0.366, 20.718], [5.864, 0.37, 20.711], [7.627, -2.118, 20.698], [9.179, 2.985, 20.673], [6.643, 2.916, 20.675], [9.998, 5.494, 20.686], [11.75, 2.997, 20.691], [10.835, 7.948, 20.685], [12.592, 5.465, 20.687], [9.301, -0.833, 23.008], [6.723, -0.834, 23.012], [4.146, -0.834, 23.013], [10.1, 1.682, 23.0], [7.529, 1.68, 23.004], [10.899, 4.192, 23.001], [8.324, 4.191, 22.996], [11.709, 6.698, 23.01], [9.131, 6.7, 23.006], [8.409, 0.424, 25.319], [5.834, 0.424, 25.319], [7.604, -2.086, 25.319], [9.214, 2.933, 25.319], [6.638, 2.933, 25.319], [10.018, 5.442, 25.319], [11.789, 2.933, 25.319], [10.823, 7.951, 25.319], [12.594, 5.442, 25.319], [9.294, -0.831, 27.554], [6.719, -0.831, 27.554], [4.144, -0.831, 27.554], [10.099, 1.678, 27.554], [7.524, 1.678, 27.554], [10.904, 4.187, 27.554], [8.328, 4.187, 27.554], [11.709, 6.696, 27.554], [9.133, 6.696, 27.554]]}, "structure_relaxed_by_DFT": {"cell_angstrom": [[4.346, -2.509, 0.0], [5.794, 10.036, 0.0], [0.0, 0.0, 33.054]], "elements": ["Re", "Re", "Re", "Re", "Re", "Re", "Re", "Re", "B", "B", "B", "B", "B", "B", "B", "B", "B", "B", "B", "B", "B", "B", "B", "B", "Re", "Re", "Re", "Re", "Re", "Re", "Re", "Re", "B", "B", "B", "B", "B", "B", "B", "B", "B", "B", "B", "B", "B", "B", "B", "B", "Re", "Re", "Re", "Re", "Re", "Re", "Re", "Re", "B", "B", "B", "B", "B", "B", "B", "B", "B", "B", "B", "B", "B", "B", "B", "B", "Re", "Re", "Re", "Re", "Re", "Re", "Re", "Re", "B", "B", "B", "B", "B", "B", "B", "B", "B", "B", "B", "B", "B", "B", "B", "B", "W", "W", "W", "W", "W", "W", "W", "W", "W", "W", "W", "W", "W", "W", "W", "W", "W", "W", "W", "W", "W", "W", "W", "W", "W", "W", "W", "W", "W", "W", "W", "W", "W", "W", "W", "W"], "positions_angstrom": [[7.316, 4.146, 18.296], [5.892, 6.638, 18.314], [5.682, 1.711, 18.321], [4.334, 4.174, 18.303], [4.287, -0.812, 18.337], [2.787, 1.721, 18.337], [8.765, 6.642, 18.329], [1.465, -0.852, 18.334], [5.802, 3.387, 16.836], [4.389, 5.867, 16.822], [4.294, 0.87, 16.851], [2.86, 3.397, 16.855], [2.902, -1.691, 16.84], [1.418, 0.845, 16.848], [7.293, 5.838, 16.823], [5.831, 8.334, 16.833], [7.266, 4.174, 16.108], [5.831, 6.677, 16.112], [5.769, 1.69, 16.115], [4.343, 4.187, 16.112], [4.325, -0.822, 16.124], [2.861, 1.696, 16.123], [8.722, 6.681, 16.118], [1.455, -0.836, 16.122], [5.798, 3.35, 14.604], [4.36, 5.856, 14.598], [4.332, 0.847, 14.62], [2.889, 3.355, 14.616], [2.899, -1.674, 14.61], [1.439, 0.842, 14.617], [7.26, 5.851, 14.599], [5.807, 8.358, 14.604], [7.249, 4.177, 13.106], [5.803, 6.688, 13.105], [5.791, 1.675, 13.106], [4.348, 4.18, 13.106], [4.342, -0.831, 13.109], [2.891, 1.678, 13.107], [8.698, 6.691, 13.106], [1.45, -0.833, 13.109], [5.794, 3.346, 12.382], [4.349, 5.853, 12.38], [4.342, 0.84, 12.387], [2.895, 3.348, 12.386], [2.898, -1.671, 12.382], [1.446, 0.839, 12.385], [7.248, 5.852, 12.379], [5.798, 8.363, 12.38], [7.243, 4.182, 10.878], [5.794, 6.691, 10.878], [5.794, 1.673, 10.878], [4.346, 4.182, 10.878], [4.346, -0.836, 10.878], [2.897, 1.673, 10.878], [8.692, 6.691, 10.878], [1.449, -0.836, 10.878], [5.795, 3.345, 9.368], [4.346, 5.854, 9.368], [4.346, 0.836, 9.368], [2.898, 3.345, 9.368], [2.898, -1.673, 9.368], [1.449, 0.836, 9.368], [7.243, 5.854, 9.368], [5.795, 8.363, 9.368], [7.244, 4.182, 8.676], [5.795, 6.69, 8.676], [5.795, 1.672, 8.676], [4.346, 4.182, 8.676], [4.346, -0.837, 8.676], [2.898, 1.672, 8.676], [8.692, 6.69, 8.676], [1.449, -0.837, 8.676], [5.795, 3.345, 7.167], [4.347, 5.854, 7.167], [4.347, 0.836, 7.167], [2.898, 3.345, 7.167], [8.693, 8.363, 7.167], [1.45, 0.836, 7.167], [7.244, 5.854, 7.167], [5.795, 8.363, 7.167], [5.795, 5.017, 5.5], [4.347, 7.526, 5.5], [4.347, 2.508, 5.5], [2.898, 5.017, 5.5], [2.898, -0.001, 5.5], [1.45, 2.508, 5.5], [7.244, 7.526, 5.5], [5.795, 10.036, 5.5], [4.347, 4.181, 5.547], [7.244, 4.181, 5.547], [2.898, 1.672, 5.547], [5.796, 1.672, 5.547], [7.244, 9.199, 5.547], [4.347, -0.837, 5.547], [5.796, 6.69, 5.547], [8.693, 6.69, 5.547], [8.44, 0.408, 20.656], [5.872, 0.41, 20.635], [7.63, -2.089, 20.612], [9.175, 2.992, 20.624], [6.637, 2.949, 20.626], [9.985, 5.501, 20.62], [11.741, 3.0, 20.632], [10.832, 7.968, 20.597], [12.581, 5.48, 20.602], [9.293, -0.82, 22.94], [6.721, -0.821, 22.935], [4.147, -0.815, 22.927], [10.099, 1.704, 22.941], [7.521, 1.698, 22.942], [10.903, 4.22, 22.931], [8.329, 4.217, 22.932], [11.709, 6.72, 22.926], [9.132, 6.728, 22.928], [8.41, 0.445, 25.263], [5.834, 0.445, 25.263], [7.605, -2.064, 25.263], [9.214, 2.954, 25.263], [6.639, 2.954, 25.263], [10.019, 5.463, 25.263], [11.79, 2.954, 25.263], [10.824, 7.972, 25.263], [12.595, 5.463, 25.263], [9.295, -0.809, 27.498], [6.72, -0.809, 27.498], [4.144, -0.809, 27.498], [10.1, 1.7, 27.498], [7.524, 1.7, 27.498], [10.905, 4.209, 27.498], [8.329, 4.209, 27.498], [11.709, 6.718, 27.498], [9.134, 6.718, 27.498]]}, "notes_on_the_results": {"warnings": ["By PET-MAD's energies of known phases, these two would react, by 0.04 eV an atom. This is their contact before any new phase has grown."]}, "run_times": ["search of a film's placings with PET-MAD (132 atoms): 101 s on 16 vCPUs (AMD EPYC).", "r²SCAN+rVV10 relaxation of a slab, 5 runs (36 to 132 atoms): 115 to 455 s each on 16 vCPUs (AMD EPYC, Intel Xeon)."]}